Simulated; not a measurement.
{"material": "amorphous Y₀.₆La₀.₄O₁.₅ on 4H-SiC", "family": "amorphous insulators on GaN and silicon carbide", "design": {"channel": "4H-SiC", "host": "Y", "guest": "La", "share": 0.4, "nitrogen": 0}, "what": "band alignment of amorphous Y₀.₆La₀.₄O₁.₅ on 4H-SiC(0001)", "method": "The line-up is the mean of 10 stacks in r²SCAN, and the insulator's edges are the median of 6 vibrating cells in dielectric-dependent PBE0. All were quenched with the learned potential PET-MAD. The channel's edges are HSE06's, with spin–orbit coupling. The code is our DFT code, but for the channel's lattice and spin–orbit shift and the permittivity, which are VASP's. The interfaces are abrupt, with no interlayer. A stack has a gap if r²SCAN gives it over 0.3 eV at its one k-point. The others are averaged in, and the barriers are unsound if they are the majority. The optical permittivity is from r²SCAN in VASP.", "check_against_measurements": {"summary": "Barriers for holes were compared with 18 photoemission values from three groups, mostly of simple oxides on GaN. A change of insulator within one group's values was 0.63 eV off, against 1.03 eV for predicting no change, but among the metal oxides alone it was hardly better than predicting no change. Barriers for electrons failed the same check (1.6 eV off, no better than no change), and oxynitrides, the interface's own dipole and the other properties are unchecked.", "properties": {"barrier for holes": {"bar": "missed, with an error in a change of 0.63 eV, where 0.5 was allowed and predicting no change gives 1.03", "least_change_taken_as_resolved": "0.65 eV"}}, "failed": {"barrier for electrons": "an error in a change of 1.63 eV, against a bar of 0.50 and 1.60 for predicting no change"}}, "known_limit": "Against 12 measured cases on GaN and SiC, ten of this method's conduction edges were within about 0.8 eV, as often high as low. MgO's was about 3 eV too low, and that of an oxide of Al and Ti 1.5 eV too high. So a change in the barrier for electrons between insulators was no better than predicting none.", "caveats": ["By our own rule, a cell is partly crystallised if its cations' strongest Bragg peak is over half a perfect crystal's. Glassy ones have 0.15 to 0.4 of it, and some lie between.", "The hybrid's gaps of these glasses can miss those of real films by about 2 eV either way. Silica's is 9.9 eV against a measured 8.9 (Afanas'ev and Stesmans, 2000), and MgO's barriers on GaN are 2.3 eV for holes and 0.1 for electrons, against a measured 1.2 and 2.8 (Supardan and colleagues, 2019)."], "percent_of_stacks_with_a_gap": 100.0, "channel_gap_ev": 3.137, "values": {"electron_barrier_ev": -0.07, "hole_barrier_ev": 2.269, "insulator_gap_ev": 5.336, "density_g_cm3": 5.315, "optical_permittivity": 3.901}, "standard_errors_of_sampling": {"electron_barrier_ev": 0.168, "hole_barrier_ev": 0.137, "insulator_gap_ev": 0.094, "density_g_cm3": 0.069, "optical_permittivity": 0.055}, "partly_crystallised_but_counted_with_the_rest": {"stacks": "4 of 10", "cells_of_the_glass": "1 of 6"}, "definitions": "The barrier for holes is the channel's valence edge less the insulator's, and that for electrons is the insulator's conduction edge less the channel's. By our own rule, the glass's valence edge passes over one filled level for every 20 anions, which in oxides usually puts it 0.2 to 0.7 eV under the highest, and with nitrogen can put it further. Its conduction edge passes over up to as many empty levels that are spread over fewer than ten atoms.", "run_times": ["r²SCAN and HSE06 on the channel's crystal in our DFT code (8 atoms): 8 s on 16 vCPUs (Intel Xeon).", "melt, quench and vibrations of the glass with PET-MAD, 6 runs (95 atoms): 1,734 to 2,114 s each on 4 vCPUs (AMD EPYC).", "r²SCAN relaxation of the glass in our DFT code, 6 runs (95 atoms): 116 to 530 s each on 16 vCPUs (AMD EPYC, Intel Xeon).", "levels of the glass in our DFT code, once with HSE06 and twice with dielectric-dependent PBE0, 6 runs (95 atoms): 254 to 1,457 s each on 16 vCPUs (AMD EPYC, Intel Xeon).", "melt and quench of the insulator on the channel with PET-MAD, 10 runs (270 atoms): 1,200 to 3,669 s each on 16 vCPUs (AMD EPYC).", "r²SCAN relaxation of the stack in our DFT code, 10 runs (366 atoms): 205 to 463 s each on 16 vCPUs (AMD EPYC, Intel Xeon)."]}